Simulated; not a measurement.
{"formula": "Rb3CrF7", "space_group": "P4/mbm", "property": "refractive index and optical absorption", "method": {"name": "r²SCAN+U by independent particles, moved to HSE06's gap, without excitons, local fields, phonons or spin–orbit coupling", "program": "dft", "known_error": "We have no test on magnets, and in our tests on 54 other crystals with direct gaps over 1.2 eV, it missed the refractive index measured below the gap by 3% on average."}, "notes": ["The onsets share the error of HSE06's gap. In our tests on 44 magnetic insulators of 3d metals, HSE06 missed the measured gap, mostly an edge of absorption, by 0.7 eV on average, and was usually too wide.", "The remaining notes are on the crystal's structure and ground state.", "In our tests on five chlorides and bromides, the gap in r²SCAN with a U was up to 1.5 eV too narrow. We have tested no fluoride, whose gap may be several eV too narrow.", "r²SCAN+U can choose the wrong magnetic order, or give one to a crystal that really has none."], "caution": "Some of these results are doubtful; see the notes after them.", "values": {"refractive_index_at_long_wavelengths": 1.52, "electronic_permittivity": 2.31, "refractive_index_at_589_nm": 1.54, "refractive_index_at_589_nm_by_polarisation": {"across c": 1.53, "along c": 1.56}, "birefringence_at_long_wavelengths": 0.025, "birefringence_at_589_nm": 0.028, "abbe_number": null, "onset_of_direct_absorption_at_1_per_μm_eV": 4.67, "onset_above_band_gap_eV": 2.0, "onset_of_direct_absorption_at_10_per_μm_eV": 4.74, "direct_absorption_at_589_nm_per_μm": 0, "efficiency_of_an_ideal_solar_cell_0.5_μm_thick_by_direct_absorption_percent": 0.5}, "structure": {"cell": {"a": 8.054, "c": 5.835}, "sites": [["Rb", "2a", 0, 0, 0], ["Rb", "4h", 0.1909, 0.6909, 0.5], ["Cr", "2d", 0, 0.5, 0], ["F", "2b", 0, 0, 0.5], ["F", "4g", 0.1632, 0.6632, 0], ["F", "8k", 0.3891, 0.8891, 0.2222]], "relaxed_in": "r²SCAN+U (U = 1 eV on Cr)", "starting_structure": "a measured one from the Crystallography Open Database"}, "ground_state": {"method": "r²SCAN+U", "program": "dft", "energy_above_hull_meV_per_atom": 2, "magnetic_order": "antiferromagnetic", "kind_of_order_is_decided_in_this_method": false}, "notes_on_the_results": {"notes": ["Every transition is moved up by 1.62 eV, which makes the least direct gap 2.66 eV, as in HSE06. That is also its band gap.", "The transition across r²SCAN+U's least direct gap, at Γ, is forbidden or nearly so: its Kane energy 2|p|²/m is under 0.01 eV. No transition at that point up to 3.0 eV higher has a mean Kane energy of 1 eV.", "Direct absorption that is under 1 per μm, but can still matter in a thick piece, begins at the least direct gap of 2.66 eV.", "Some polarisation reaches 1 per μm at 4.67 eV, and at 4.83 eV all of them do, a spread of 0.17 eV. By axis, it is first reached at 4.67 eV across c and 4.83 eV along c.", "Up to 10 eV, the mean ε₂, smoothed, has 7 peaks, of which the lowest in energy and the most prominent are 0.48 at 4.8 eV, 1.2 at 5.3 eV, 2.0 at 8.3 eV and 3.2 at 9.0 eV.", "The mean index rises by 0.0133 from 656 to 486 nm, for an Abbe number of 40.5, which doesn't count, since the crystal absorbs at or near those wavelengths.", "Sunlight (AM1.5G) offers 4.4 mA/cm² above the band gap of 2.66 eV, of which a film 500 nm thick on a mirror, with no reflection at its front, absorbs 0.2. With only the radiative loss of a perfect absorber with that gap, a film's efficiency would be 0.5%. That is as uncertain as the absorption near the edge.", "The shift exceeds the gap that it corrects, so the strength of the absorption near the edge is uncertain. Where that absorption is strong, the index is uncertain too, even at long wavelengths. In a magnet one shift for all transitions is crude, and those within an ion's own shell, which colour many such crystals, are missing.", "The remaining notes are on the crystal's structure and ground state.", "The magnetic order is undecided, since the lowest states are too close to rank with confidence."]}, "run_times": {"this_property": ["HSE06 single point with band energies (22 atoms, 36 k-points, bands at 4 k-points, spin-polarised): 82 s on 16 vCPUs (AMD EPYC).", "r²SCAN+U single point with independent-particle optics, 2 runs (22 atoms, 175 k-points, spin-polarised): 49 s (1 k-point for the optics, 40 empty bands) and 11 min (86 empty bands) on 16 vCPUs (AMD EPYC).", "Together these used 3.5 vCPU-hours."]}}